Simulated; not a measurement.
{"subject": "InGaZnO₄ with Sb on 11.1% of the Zn sites (1.4×10²¹ cm⁻³)", "series": ["Dopants on 11.1% of the Zn sites of InGaZnO₄ (1.4×10²¹ cm⁻³)", "Sb on Zn in InGaZnO₄"], "host": {"name": "InGaZnO₄", "space_group": "R3m", "conventional_vectors_ang": {"a": [-1.655, 2.867, 0.0], "b": [3.311, 0.0, 0.0], "c": [0.0, 0.0, -25.765]}, "about": "Its lattice was relaxed beforehand in our DFT code, with r²SCAN. It's a crystal with its Ga and Zn in separate layers. Real IGZO has those mixed, and in transistors is mostly amorphous.", "conduction_edge_at": "Γ", "valence_edge_at": "0.33 of the way from Γ to Z"}, "cell": {"about": "One neutral dopant in a periodic cell with the undoped lattice, so the dopants form an ordered array, all of them substitutional, with no pairs, clusters or compensating defects. It doesn't show whether so much can be dissolved, or how much of it would be active in a real sample. In particular, one neutral dopant can't form a negative DX centre by taking another's electron.", "formula": "Zn8In9Ga9O36Sb", "nearest_dopants_apart_ang": 9.9, "vectors_ang": [[-4.966, 8.601, 0.0], [9.932, 0.0, 0.0], [4.966, -0.956, -8.588]]}, "structure": {"method": "r²SCAN in VASP 6.6.1 (our patched build), on a k-mesh of 3×3×3, through Γ, with our own optimiser. PBEsol first relaxed 6 starts with no symmetry in a cell of 63 atoms: the dopant on its site, with its neighbours moved out or in, with a bond broken in either of two ways, and shaken. r²SCAN then relaxed the lowest few there, each with the symmetry that it nearly had, and the best once more with no symmetry and a bond stretched. That search was repeated in a cell of 28 atoms, where free electrons cost more, and its best form, if new, was tried too. A form with less symmetry is taken only if it's lower by about 0.03 eV. In r²SCAN, a dopant whose valence differs from the replaced atom's began with a moment, and unless one is given lost it, or was lower without it. A hybrid's own relaxation, which wasn't run, might trap a carrier that this leaves free.", "known_error": "The search can miss a lower form for a dopant with two or more spare electrons. ", "site": "Zn site, beside 4 O", "point_group": "m", "dopant's_move_ang": 0.29, "bonds_ang": ["O 2.058", "O 2.128", "O 2.173", "O 2.173"], "the_replaced_atom's_bonds_ang": ["O 1.969", "O 1.993", "O 1.993", "O 1.993"], "atoms_near_the_dopant_ang": ["Sb 0.000 0.000 0.000", "O 0.000 1.997 0.498", "O 0.000 0.387 -2.093", "O -1.932 -0.719 0.689", "O 1.932 -0.719 0.689", "O 0.000 0.184 2.397", "Zn 1.715 -2.631 0.026", "Zn -1.715 -2.631 0.026", "Ga -1.734 -0.717 2.634", "Ga 1.734 -0.717 2.634", "Ga 0.000 2.121 2.617", "Zn 3.416 0.344 -0.009", "Zn -3.417 0.344 -0.009", "O 0.000 -3.488 0.588", "Zn -1.663 3.129 0.024", "Zn 1.663 3.129 0.024", "In -1.670 -0.647 -3.108", "In 1.670 -0.647 -3.108", "O 1.658 -2.530 -1.937", "O -1.658 -2.530 -1.937", "O 3.280 0.296 -1.949", "O -3.280 0.296 -1.949", "In 0.000 2.278 -3.083", "O -1.680 -2.615 2.552", "O 1.680 -2.615 2.552", "O 3.328 2.208 0.603", "O -3.328 2.208 0.603", "O -1.647 3.161 -1.930", "O 1.647 3.161 -1.930"], "other_forms": [{"energy_over_it_eV": 0.01, "site": "Zn site, beside 4 O", "point_group": "1", "keeps_the_site's_symmetry": false, "dopant's_move_ang": 0.2, "bonds_ang": ["O 2.053", "O 2.064", "O 2.099", "O 2.375"]}], "notes": ["This cell's shape keeps only a mirror of the crystal's symmetry.", "Another site or form lies close, and the other methods might prefer it."]}, "lattice_strain": {"method": "r²SCAN in VASP 6.6.1 (our patched build): the doped cell's stress, less the undoped cell's and corrected for the plane waves' cutoff and the forces left on its atoms, over the host's stiffness. This is the strain that would free the cell, to first order, averaged over the dopant's orientations. It includes the free carriers' own effect. The bands below are at the undoped lattice, and the gap's further change is the undoped host's under this strain, in r²SCAN.", "known_error": "Against measured lattices, for 17 dopants in Si, Ge, diamond, GaAs, GaSb and two oxides, the median error in the strain over the dopants' density was 0.25 Å³, or 9%, with every sign right, which passed our check. In those oxides, Nb's in SrTiO₃ was 1% too large, and Sn's in In₂O₃ 37% too small. It has no layered host.", "mean_linear_strain_percent": 0.624, "by_axis_percent": {"across c": 0.408, "along c": 1.056}, "linear_strain_over_the_dopants'_density_ang3": 4.58, "gap's_further_change_eV": -0.083}, "bands": {"method": "Each method is a self-consistent run in VASP 6.6.1 (our patched build) on the structure above, with a Gaussian smearing of 0.08 eV and no spin–orbit coupling. Our own script unfolds its orbitals by projecting them on the host's Bloch states. A doped cell's band edge is where most of the weight of the host's edge state has gone, so the dopant's own states may lie in the gap beyond it. Where the dopant splits degenerate states, an edge or valley is the mean of those that fold onto one k-point of the cell. Changes are from the same cell with no dopant, and an edge's own shift is against the mean potential at the cores of the host's atoms beyond the dopant's neighbours. A share on an atom is that of the weight within all the atoms' spheres. Carriers count as free where over half of their orbital (or 35%, if that gives a whole number of them) lies on the host's few states nearest the edge, or nearly all on its nearest dozen, and the edge itself holds some. Two filled orbitals that share one such state evenly count as one. The plane waves reach 430 eV, with the PAW files Ga_d_GW, In_d_GW, O_GW, Sb_GW and Zn_GW. The undoped host's Fermi surface for that many carriers comes from fine k-meshes of its primitive cell, in the same method, at 0 K, and gives the rigid bands' values. The unfolded band's shift and slope at one pair of k-points then give the values with the dopant, and those with the same carriers in a uniform background in its place. Those points lie away from the array's Bragg planes, on HSE06's surface for the nearest of 0.5, 1, 2 or 3 carriers in the cell. An ordered array also slows an orbital just by mixing in the host's states that it folds nearby, as a random alloy wouldn't. So the slope is divided by that which the same mixture of up to 14 of the nearest would have in the rigid bands. The Fermi level and the edges keep the array's repulsion between those states, except among nearly level ones, whose mean is taken. The optical mass is ne²/ε₀ωp², with ωp unscreened, so a measured plasma edge lies lower by about √ε∞. It has no enhancement by phonons. None of these functionals has the carriers' dynamical screening, which narrows a real doped crystal's gap, and only the hybrid has part of their exchange. The absorption edge is the lowest vertical transition that the carriers don't block, whether or not it's allowed, with no excitons or band tails. The band that holds no carriers is taken to shift as its edge does. The array folds host states near the conduction edge onto each other, and the dopant's self-consistent potential mixes them. The scattering potential is the root-mean-square matrix element between those that first become nearly level, about 1.51 eV from the edge and 0.73 Å⁻¹ apart, times the cell's volume. Where a second band is nearly level at the same wavevector, the mean includes the element with it too, which may be zero by symmetry. In the Born approximation the rate of scattering between them goes as its square. It isn't a mobility, and says nothing of scattering between other states. It's left out where the dopant mixes them strongly with further levels. Levels are from the doped cell's valence edge, and their ranges are over the k-points that were run. The dopant's own are the states with over a quarter of their weight on it, within the energies that were looked at.", "known_error": "The masses missed our check against measured plasma energies: for 10 pairs of host and dopant, HSE06's median error was 32%, and the meta-GGAs' 19 to 34%. In HSE06, Mo in In₂O₃ got no mass, and counts as a miss. P in Ge was within 1%, Sn in In₂O₃ about 10% too light, C in GaAs 45% too heavy, and Nb in SrTiO₃ 65% too light. Two labs' masses for Al in ZnO themselves differ by a factor of 1.8. The rise of the absorption edge, or of the Fermi level over the valence edge, missed our check: for 10 donors in oxides and GaN, HSE06's was always above the measured one, by a median of 0.24 eV, or 82%, and the meta-GGAs' by 0.23 to 0.29 eV. It had the right order in 39 of the 41 pairs of one lab's samples that differ by over 0.05 eV. The gap's narrowing by carriers missed our check: for Si in β-Ga₂O₃ and Zn in GaAs, HSE06 gave only about 12% of that inferred from measurements, and the meta-GGAs about 5%. Which of a dopant's carriers are bound, and its own levels, weren't checked against measurements, and one dopant in a cell can't be a mixture of charge states. Mo on 6.25% of In₂O₃'s In sites has no free electrons here in HSE06, though measured Mo-doped films have 2 to 5×10²⁰ cm⁻³. In our tests on F in ZnO and Al in Si, a cutoff of 620 eV with finer grids moved the meta-GGAs' change of gap, Fermi level and mass by at most 1%. For Al in 54 atoms of Si, a finer k-mesh moved HSE06's by 3%, 1% and under 1%. The array's shape matters. For 147 dopants in two shapes of cell, scaled to one concentration, r²SCAN's change of gap differed by a median of 0.012 eV (28% of it), and for one in ten by over 0.04 eV, or more than its own size. Between two shapes of cell, for 120 donors and acceptors in r²SCAN, the dopant's effect on the Fermi level differed by a median of 0.006 eV (2% of its depth), and for one in ten by over 0.04 eV (9%). Its effect on the mass differed by under 4% of the mass for nine in ten.", "HSE06, a screened hybrid": {"k_mesh": "2×2×2, shifted off Γ", "spin": "It was run without spin.", "outcome": "Each dopant gives 1 free electron to the host's conduction band, or 1.4×10²¹ cm⁻³.", "undoped_gap_eV": 2.995, "gap_change_eV": 0.485, "conduction_edge": {"shift_eV": 0.336, "weight_kept_percent": 66, "on_the_dopant_percent": 11.0, "split_between": [{"shift_eV": -1.664, "weight_percent": 32}, {"shift_eV": 0.336, "weight_percent": 66}]}, "valence_edge": {"shift_eV": -0.15, "weight_kept_percent": 73, "on_the_dopant_percent": 0.2}, "free_electrons": {"with_the_dopant": {"fermi_level_above_the_conduction_edge_eV": 0.963, "fermi_level_above_the_valence_edge_eV": 4.443, "absorption_edge's_rise_eV": 1.457, "optical_mass_in_electron_masses": 0.485, "unscreened_plasma_energy_eV": 1.97}, "undoped_in_a_uniform_background": {"gap_change_eV": -0.13, "fermi_level_above_the_conduction_edge_eV": 1.374, "absorption_edge's_rise_eV": 1.253, "optical_mass_in_electron_masses": 0.441, "unscreened_plasma_energy_eV": 2.06}, "undoped_with_rigid_bands": {"fermi_level_above_the_conduction_edge_eV": 1.329, "absorption_edge's_rise_eV": 1.338, "optical_mass_in_electron_masses": 0.453, "optical_mass_by_axis": {"across c": 0.424, "along c": 0.526}, "unscreened_plasma_energy_eV": 2.04, "states_at_the_fermi_level_per_eV_cm3": 2e+21}}, "band_at_the_fermi_surface": {"slope_over_the_undoped_band's": 0.93, "with_only_the_seven_nearest_put_down_to_the_array": 0.93, "with_the_array's_own_slowing": 0.82, "weight_kept_percent": 82, "on_the_dopant_percent": 3.7, "mostly_in_its_shell": "p", "on_the_replaced_atom_when_undoped_percent": 0.9}, "scattering_potential_for_electrons_eV_ang3": 160.0, "impurity_bands_in_the_gap": [{"range_at_its_few_k_points_eV": [1.48, 1.88], "on_the_dopant_percent": 32, "on_its_neighbours_percent": 49, "can_hold_electrons": 2}], "dopant's_own_levels": [{"shell": "s", "range_at_its_few_k_points_eV": [1.73, 1.88], "on_the_dopant_percent": 32}, {"shell": "p", "range_at_its_few_k_points_eV": [6.17, 6.28], "on_the_dopant_percent": 30}], "energies_looked_at_eV": [-1.2, 7.0], "notes": ["Its k-mesh is too coarse to give a wide band's mean level or filling, and may part one such band into several entries."]}, "r²SCAN, a meta-GGA": {"k_mesh": "5×5×5, through Γ", "spin": "It was run without spin.", "outcome": "Each dopant gives 1 free electron to the host's conduction band, or 1.4×10²¹ cm⁻³.", "undoped_gap_eV": 1.749, "gap_change_eV": 0.737, "conduction_edge": {"shift_eV": 0.58, "weight_kept_percent": 52, "on_the_dopant_percent": 15.0, "split_between": [{"shift_eV": -0.971, "weight_percent": 46}, {"shift_eV": 0.58, "weight_percent": 52}]}, "valence_edge": {"shift_eV": -0.157, "weight_kept_percent": 78, "on_the_dopant_percent": 0.3}, "free_electrons": {"with_the_dopant": {"fermi_level_above_the_conduction_edge_eV": 0.835, "fermi_level_above_the_valence_edge_eV": 3.32, "absorption_edge's_rise_eV": 1.58, "optical_mass_in_electron_masses": 0.515, "unscreened_plasma_energy_eV": 1.91}, "undoped_in_a_uniform_background": {"gap_change_eV": -0.002, "fermi_level_above_the_conduction_edge_eV": 1.344, "absorption_edge's_rise_eV": 1.351, "optical_mass_in_electron_masses": 0.463, "unscreened_plasma_energy_eV": 2.01}, "undoped_with_rigid_bands": {"fermi_level_above_the_conduction_edge_eV": 1.338, "absorption_edge's_rise_eV": 1.346, "optical_mass_in_electron_masses": 0.464, "optical_mass_by_axis": {"across c": 0.444, "along c": 0.512}, "unscreened_plasma_energy_eV": 2.01, "states_at_the_fermi_level_per_eV_cm3": 2.1e+21}}, "band_at_the_fermi_surface": {"slope_over_the_undoped_band's": 0.9, "with_only_the_seven_nearest_put_down_to_the_array": 0.9, "with_the_array's_own_slowing": 0.78, "weight_kept_percent": 80, "on_the_dopant_percent": 3.9, "mostly_in_its_shell": "s", "on_the_replaced_atom_when_undoped_percent": 0.8}, "impurity_bands_in_the_gap": [{"mean_eV": 1.35, "range_eV": [0.94, 1.44], "filled_percent": 100, "on_the_dopant_percent": 29, "on_its_neighbours_percent": 48, "can_hold_electrons": 2}], "dopant's_own_levels": [{"shell": "s", "lies": "in the gap", "mean_eV": 1.38, "range_eV": [1.2, 1.44], "filled_percent": 100, "on_the_dopant_percent": 29}], "energies_looked_at_eV": [-1.1, 6.0]}, "TASK, a meta-GGA made for band gaps": {"k_mesh": "5×5×5, through Γ", "spin": "It was run without spin.", "outcome": "Each dopant gives 1 free electron to the host's conduction band, or 1.4×10²¹ cm⁻³.", "undoped_gap_eV": 2.672, "gap_change_eV": 0.514, "conduction_edge": {"shift_eV": 0.349, "weight_kept_percent": 70, "on_the_dopant_percent": 8.6, "split_between": [{"shift_eV": -1.647, "weight_percent": 28}, {"shift_eV": 0.349, "weight_percent": 70}]}, "valence_edge": {"shift_eV": -0.165, "weight_kept_percent": 78, "on_the_dopant_percent": 0.3}, "free_electrons": {"with_the_dopant": {"fermi_level_above_the_conduction_edge_eV": 0.915, "fermi_level_above_the_valence_edge_eV": 4.1, "absorption_edge's_rise_eV": 1.44, "optical_mass_in_electron_masses": 0.518, "unscreened_plasma_energy_eV": 1.9}, "undoped_in_a_uniform_background": {"gap_change_eV": -0.034, "fermi_level_above_the_conduction_edge_eV": 1.262, "absorption_edge's_rise_eV": 1.239, "optical_mass_in_electron_masses": 0.47, "unscreened_plasma_energy_eV": 2.0}, "undoped_with_rigid_bands": {"fermi_level_above_the_conduction_edge_eV": 1.249, "absorption_edge's_rise_eV": 1.26, "optical_mass_in_electron_masses": 0.474, "optical_mass_by_axis": {"across c": 0.443, "along c": 0.549}, "unscreened_plasma_energy_eV": 1.99, "states_at_the_fermi_level_per_eV_cm3": 2.1e+21}}, "band_at_the_fermi_surface": {"slope_over_the_undoped_band's": 0.91, "with_only_the_seven_nearest_put_down_to_the_array": 0.91, "with_the_array's_own_slowing": 0.81, "weight_kept_percent": 83, "on_the_dopant_percent": 3.7, "mostly_in_its_shell": "p", "on_the_replaced_atom_when_undoped_percent": 0.8}, "scattering_potential_for_electrons_eV_ang3": 150.0, "impurity_bands_in_the_gap": [{"mean_eV": 1.45, "range_eV": [1.19, 1.52], "filled_percent": 100, "on_the_dopant_percent": 30, "on_its_neighbours_percent": 51, "can_hold_electrons": 2}], "dopant's_own_levels": [{"shell": "s", "lies": "in the gap", "mean_eV": 1.45, "range_eV": [1.19, 1.52], "filled_percent": 100, "on_the_dopant_percent": 30}, {"shell": "p", "lies": "in the conduction band", "mean_eV": 5.68, "range_eV": [5.11, 6.45], "filled_percent": 0, "on_the_dopant_percent": 33}], "energies_looked_at_eV": [-1.1, 6.7]}, "LAK, a meta-GGA made for gaps and bonding": {"k_mesh": "5×5×5, through Γ", "spin": "It was run without spin.", "outcome": "Each dopant gives 1 free electron to the host's conduction band, or 1.4×10²¹ cm⁻³.", "undoped_gap_eV": 1.981, "gap_change_eV": 0.711, "conduction_edge": {"shift_eV": 0.551, "weight_kept_percent": 57, "on_the_dopant_percent": 14.0, "split_between": [{"shift_eV": -1.082, "weight_percent": 41}, {"shift_eV": 0.551, "weight_percent": 57}]}, "valence_edge": {"shift_eV": -0.16, "weight_kept_percent": 78, "on_the_dopant_percent": 0.3}, "free_electrons": {"with_the_dopant": {"fermi_level_above_the_conduction_edge_eV": 0.849, "fermi_level_above_the_valence_edge_eV": 3.541, "absorption_edge's_rise_eV": 1.568, "optical_mass_in_electron_masses": 0.514, "unscreened_plasma_energy_eV": 1.91}, "undoped_in_a_uniform_background": {"gap_change_eV": 0.017, "fermi_level_above_the_conduction_edge_eV": 1.312, "absorption_edge's_rise_eV": 1.337, "optical_mass_in_electron_masses": 0.463, "unscreened_plasma_energy_eV": 2.02}, "undoped_with_rigid_bands": {"fermi_level_above_the_conduction_edge_eV": 1.309, "absorption_edge's_rise_eV": 1.317, "optical_mass_in_electron_masses": 0.464, "optical_mass_by_axis": {"across c": 0.443, "along c": 0.511}, "unscreened_plasma_energy_eV": 2.01, "states_at_the_fermi_level_per_eV_cm3": 2.1e+21}}, "band_at_the_fermi_surface": {"slope_over_the_undoped_band's": 0.9, "with_only_the_seven_nearest_put_down_to_the_array": 0.9, "with_the_array's_own_slowing": 0.78, "weight_kept_percent": 81, "on_the_dopant_percent": 3.9, "mostly_in_its_shell": "s", "on_the_replaced_atom_when_undoped_percent": 0.9}, "scattering_potential_for_electrons_eV_ang3": 150.0, "impurity_bands_in_the_gap": [{"mean_eV": 1.43, "range_eV": [1.06, 1.51], "filled_percent": 100, "on_the_dopant_percent": 30, "on_its_neighbours_percent": 48, "can_hold_electrons": 2}], "dopant's_own_levels": [{"shell": "s", "lies": "in the gap", "mean_eV": 1.43, "range_eV": [1.06, 1.51], "filled_percent": 100, "on_the_dopant_percent": 30}], "energies_looked_at_eV": [-1.2, 6.2]}, "agreement": "The methods agree on the number of free carriers. At the undoped lattice the gap widens in HSE06, r²SCAN, TASK and LAK. Against the rigid bands', the optical mass changes by no more than 8% in HSE06, and rises in r²SCAN, TASK and LAK. That difference may be due to the correction for the array, rather than to the functionals."}, "run_times": ["PBEsol relaxation of a doped cell in VASP, 12 runs (28 to 63 atoms): 82 to 406 s each on 8 vCPUs (AMD EPYC, Intel Xeon).", "r²SCAN relaxation of a doped cell in VASP, 12 runs (28 to 63 atoms): 670 to 6,177 s each on 32 vCPUs (AMD EPYC, Intel Xeon).", "r²SCAN relaxation of a doped cell in VASP, 5 runs (28 atoms): 983 to 3,017 s each on 16 vCPUs (AMD EPYC).", "r²SCAN relaxation of a doped cell in VASP (28 atoms): 1,110 s on 8 vCPUs (AMD EPYC).", "r²SCAN bands of the doped cell in VASP (63 atoms): 1,952 s on 32 vCPUs (AMD EPYC).", "r²SCAN stress of the doped cell in VASP (63 atoms): 3,878 s on 32 vCPUs (AMD EPYC).", "r²SCAN stress of the undoped cell in VASP (63 atoms): 3,792 s on 32 vCPUs (AMD EPYC).", "r²SCAN bands of the undoped cell in VASP (63 atoms): 2,263 s on 32 vCPUs (AMD EPYC).", "r²SCAN bands of the undoped cell with carriers in a uniform background in VASP (63 atoms): 2,370 s on 32 vCPUs (AMD EPYC).", "TASK bands of the doped cell in VASP (63 atoms): 3,416 s on 32 vCPUs (AMD EPYC).", "TASK bands of the undoped cell in VASP (63 atoms): 4,301 s on 32 vCPUs (AMD EPYC).", "TASK bands of the undoped cell with carriers in a uniform background in VASP (63 atoms): 6,111 s on 32 vCPUs (AMD EPYC).", "LAK bands of the doped cell in VASP (63 atoms): 2,069 s on 32 vCPUs (AMD EPYC).", "LAK bands of the undoped cell in VASP (63 atoms): 1,437 s on 32 vCPUs (Intel Xeon).", "LAK bands of the undoped cell with carriers in a uniform background in VASP (63 atoms): 2,678 s on 32 vCPUs (AMD EPYC).", "HSE06 bands of the doped cell in VASP (63 atoms): 7,771 s on 32 vCPUs (AMD EPYC).", "HSE06 bands of the undoped cell in VASP (63 atoms): 5,249 s on 32 vCPUs (AMD EPYC).", "HSE06 bands of the undoped cell with carriers in a uniform background in VASP (63 atoms): 11,354 s on 32 vCPUs (Intel Xeon)."]}